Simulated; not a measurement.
{"formula": "Mg2InVO6", "space_group": "R3", "property": "electric field gradients and quadrupole couplings", "method": {"name": "r²SCAN", "program": "dft", "known_error": "In our tests on 74 crystals, 83 quadrupole couplings of various elements lay typically 10% from the measured ones, and within 25% four times in five, though small ones can be far off."}, "notes": ["The gradients are for atoms at rest. Vzz is the tensor's principal value of largest size. A coupling is the size of eQVzz/h, for the isotope's tabulated quadrupole moment Q (Stone, IAEA, INDC(NDS)-0833, 2021). A site's number counts its element's sites in the structure's order.", "Spin–orbit coupling is left out, which can move the gradients at and beside In. In our tests it moved some heavy elements' by next to nothing, and Bi's in Bi₂Se₃ by over half.", "The remaining notes are on the crystal's structure and ground state.", "In our tests on thirteen oxides of pentavalent V, the gap in r²SCAN was from 13% narrower than the measured one to 30% wider, and more often wider."], "structure": {"cell": {"a": 5.16, "c": 13.819}, "sites": [["Mg", "3a", 0, 0, 0], ["Mg", "3a", 0, 0, 0.4955], ["In", "3a", 0, 0, 0.7158], ["V", "3a", 0, 0, 0.2069], ["O", "9b", 0.0104, 0.3711, 0.9304], ["O", "9b", 0.0117, 0.7209, 0.1054]], "relaxed_in": "r²SCAN", "starting_structure": "a calculated one from the Alexandria database"}, "values": {"sites": {"Mg1": {"Vzz_1e21_V_per_m2": -0.118, "asymmetry": 0.0, "isotope": "25Mg", "quadrupole_coupling_size_MHz": 0.566, "highest_NQR_line_MHz": 0.17}, "Mg2": {"Vzz_1e21_V_per_m2": 1.43, "asymmetry": 0.0, "isotope": "25Mg", "quadrupole_coupling_size_MHz": 6.9, "highest_NQR_line_MHz": 2.07}, "In": {"Vzz_1e21_V_per_m2": 12.8, "asymmetry": 0.0, "Vzz_axis": "along c", "isotope": "115In", "quadrupole_coupling_size_MHz": 239, "highest_NQR_line_MHz": 39.8}, "V": {"Vzz_1e21_V_per_m2": 2.34, "asymmetry": 0.0, "isotope": "51V", "quadrupole_coupling_size_MHz": 2.95, "highest_NQR_line_MHz": 0.631}, "O1": {"Vzz_1e21_V_per_m2": 3.99, "asymmetry": 0.61, "isotope": "17O", "quadrupole_coupling_size_MHz": 2.47, "highest_NQR_line_MHz": 0.697}, "O2": {"Vzz_1e21_V_per_m2": 7.22, "asymmetry": 0.19, "isotope": "17O", "quadrupole_coupling_size_MHz": 4.47, "highest_NQR_line_MHz": 1.33}}}, "ground_state": {"method": "r²SCAN", "program": "dft", "energy_above_hull_meV_per_atom": 102, "magnetic_order": "none"}, "notes_on_the_results": {"notes": ["By Löwdin's projections, In's p orbital along the axis of Vzz holds 0.41 electrons, and the two across it 0.44 each on average. These counts move charge from anions to cations, so they compare only between sites with like neighbours, and to about 0.03 electron. In our tests an imbalance of under 0.2 electron followed the gradient poorly."]}, "run_times": {"this_property": ["r²SCAN single point with electric field gradients (10 atoms, 7×7×7 k-mesh): 15 s on 4 vCPUs (AMD EPYC).", "r²SCAN single point (10 atoms, 7×7×7 k-mesh): 16 s on 4 vCPUs (AMD EPYC).", "Together these used 2.1 vCPU-minutes."]}}